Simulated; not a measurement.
{"formula": "Cs2P2S6", "space_group": "Immm", "property": "relaxed structure and formation energy", "method": {"name": "r²SCAN+rVV10", "program": "dft", "known_error": "On compounds with a large volume per atom in our tests, it missed measured formation enthalpies by 0.06 eV per atom and volumes by 1.7% on average. Its competing phases and elements may have used any of our builds. Put on one zero, their energies agreed within 0.13 meV per atom in nine of ten, but about one magnetic run in fifty ended in another state."}, "notes": ["A learned potential took the relaxation's first steps, and DFT finished it. No distortion of lower symmetry was looked for, except any that an order of spins or orbitals brings, so the crystal may be unstable against one.", "The hull is built from a list of measured and predicted phases of these elements, in the same method. Most of those were relaxed by a learned potential and then loosely by DFT, which in a few left the potential's cell as it was.", "A label such as S1 counts that element's sites, in the structure's order.", "The formation energy is relative to bcc Cs, black P (measured enthalpies usually start from red P or else from white P, which lies higher) and orthorhombic S₈.", "Our list of phases has no other structure of this formula, so none was compared.", "The relaxed crystal is itself among the listed phases, one from the Materials Project.", "The gap in r²SCAN+rVV10 is typically 20 to 30% too narrow, by our tests."], "values": {"formation_energy_eV_per_atom": -0.851, "energy_above_hull_meV_per_atom": 0, "cohesive_energy_eV_per_atom": 3.56, "band_gap_eV": 2.13, "gap_is_direct": false, "least_direct_gap_eV": 2.15, "density_g_per_cm3": 2.94, "volume_Å3_per_atom": 29.39, "magnetic_order": "none", "dimensions_of_bonding": 3, "is_polar": false, "nearest_neighbours_Å": {"P–S": 1.97, "Cs–S": 3.6}, "neighbours": {"Cs": "10 S (2 at 3.60, 4 at 3.63 and 4 at 3.73 Å)", "P": "4 S (2 at 1.97 and 2 at 2.15 Å)", "S1": "2 P at 2.15 Å (87° apart) and 2 Cs at 3.60 Å", "S2": "1 P at 1.97 Å and 4 Cs (2 at 3.63 and 2 at 3.73 Å)"}, "shortest_distances_of_other_pairs_Å": {"Cs–P": 3.98}, "lowest_mixture_of_other_formulas": [{"formula": "Cs4P2S9", "space_group": "C2/c", "share_of_atoms": 0.625, "formation_energy_eV_per_atom": -0.973, "structure_is_by_analogy": true}, {"formula": "P4S7", "space_group": "P2_1/c", "share_of_atoms": 0.275, "formation_energy_eV_per_atom": -0.223, "structure_is_from": "the Materials Project"}, {"formula": "Cs4P2S6", "space_group": "P2_1/c", "share_of_atoms": 0.1, "formation_energy_eV_per_atom": -1.159, "structure_is_by_analogy": true}], "energy_above_that_mixture_meV_per_atom": -66}, "structure": {"cell": {"a": 7.136, "b": 8.711, "c": 9.458}, "sites": [["Cs", "4g", 0, 0.2655, 0], ["P", "4i", 0, 0, 0.3429], ["S", "4h", 0, 0.1791, 0.5], ["S", "8m", 0.2377, 0, 0.2361]], "relaxed_in": "r²SCAN+rVV10", "before_relaxation": {"source": "a calculated one from the Materials Project", "space_group": "Immm", "cell": {"a": 7.245, "b": 9.085, "c": 9.582}, "sites": [["Cs", "4g", 0, 0.2622, 0], ["P", "4i", 0, 0, 0.3448], ["S", "4h", 0, 0.1709, 0.5], ["S", "8m", 0.2332, 0, 0.2395]]}}, "notes_on_the_results": {"notes": ["Through its 4 S, P shares an edge with 1 P. That count leaves out Cs.", "No moments survive from a start with parallel spins.", "The band gap is indirect, from a point near k = (0, 0, 0.32) to the zone-boundary point k = (0, 0.5, 0.5). The least direct gap lies at the zone-boundary point k = (0, 0.5, 0.5). Here k is in the reciprocal axes of the conventional cell."]}, "run_times": {"relaxation_and_ground_state": ["r²SCAN+rVV10 single point, 2 runs (10 atoms): 6 s (32 k-points, spin-polarised) and 6 s (144 k-points) on 4 vCPUs (AMD EPYC).", "r²SCAN+rVV10 relaxation (10 atoms, 32 k-points, 6 steps): 15 s on 4 vCPUs (AMD EPYC).", "r²SCAN+rVV10 single point with band energies (10 atoms, 32 k-points, bands at 54 k-points): 5 s on 16 vCPUs (AMD EPYC).", "r²SCAN+rVV10 single point with band energies (10 atoms, 32 k-points, bands at 16 k-points): 6 s on 4 vCPUs (AMD EPYC).", "Together these used 3.5 vCPU-minutes."]}}